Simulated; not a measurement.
{"formula": "CaLaGa3O7", "space_group": "Cmm2", "property": "electronic permittivity and Born charges", "method": {"name": "HSE06 perturbation theory, with the ions held, on the structure from r²SCAN", "program": "dft", "known_error": "In our tests of HSE06 on 19 crystals without moments, the electronic permittivity was typically 2% from the measured one, and at worst 35% too low."}, "notes": ["The indices and the reflectance, at normal incidence, hold well below the gap and above the vibrations, and the polarisability is by Clausius and Mossotti's relation. A single permittivity is a mean over directions, and the single index and the reflectance follow from the mean electronic permittivity. The principal indices are listed lowest first, and the birefringence is their spread.", "Tensors have x along a and y in the plane of a and b, and a Born tensor is that of the atom at its site's listed position, with a row for each direction of the field. An element's sites are numbered in the structure's order.", "The remaining notes are on the crystal's structure and ground state.", "The gap in r²SCAN is typically 20 to 30% too narrow, by our tests."], "caution": "Some of these results are doubtful; see the notes after them.", "values": {"electronic_permittivity": 3.28, "refractive_index": 1.81, "principal_refractive_indices": [1.784, 1.822, 1.828], "birefringence": 0.044, "reflectance_below_the_gap": 0.083, "electronic_polarisability_Å3_per_formula_unit": 17.2, "electronic_permittivity_tensor": [[3.18, 0, 0], [0, 3.34, 0], [0, 0, 3.32]], "born_charges_e": [{"site": "Ca", "mean": 2.48, "tensor": [[2.74, 0, -0.15], [0, 2.32, 0], [-0.15, 0, 2.38]]}, {"site": "La", "mean": 3.98, "tensor": [[3.36, 0, 0], [0, 4.5, -0.27], [0, -0.12, 4.09]]}, {"site": "Ga1", "mean": 2.74, "tensor": [[3.08, -0.21, 0], [-0.19, 2.8, 0], [0, 0, 2.33]]}, {"site": "Ga2", "mean": 2.56, "tensor": [[2.35, 0, -0.15], [0, 2.62, 0], [0.14, 0, 2.71]]}, {"site": "Ga3", "mean": 2.57, "tensor": [[2.43, 0, 0], [0, 2.65, 0.1], [0, -0.07, 2.64]]}, {"site": "O1", "mean": -2.04, "tensor": [[-1.55, 0, 0], [0, -2.64, 0], [0, 0, -1.92]]}, {"site": "O2", "mean": -2.21, "tensor": [[-2.32, 0, 0], [0, -2.0, 0], [0, 0, -2.29]]}, {"site": "O3", "mean": -2.05, "tensor": [[-1.91, 0, 0.21], [0, -1.97, 0], [0.26, 0, -2.28]]}, {"site": "O4", "mean": -2.08, "tensor": [[-1.59, 0, 0], [0, -2.34, -0.25], [0, -0.35, -2.3]]}, {"site": "O5", "mean": -2.06, "tensor": [[-2.39, -0.04, -0.43], [-0.06, -1.84, 0.3], [-0.41, 0.31, -1.96]]}, {"site": "O6", "mean": -1.98, "tensor": [[-1.87, 0.29, 0], [0.25, -2.29, -0.13], [0.13, -0.2, -1.78]]}]}, "structure": {"cell": {"a": 11.117, "b": 11.372, "c": 5.267}, "sites": [["Ca", "4d", 0.1589, 0, 0], ["La", "4e", 0, 0.3357, 0.0256], ["Ga", "4c", 0.25, 0.25, 0.5288], ["Ga", "4d", 0.3514, 0, 0.5524], ["Ga", "4e", 0, 0.14, 0.4822], ["O", "2a", 0, 0, 0.3125], ["O", "2b", 0, 0.5, 0.7105], ["O", "4d", 0.3608, 0, 0.2108], ["O", "4e", 0, 0.1399, 0.8239], ["O", "8f", 0.124, 0.2179, 0.3166], ["O", "8f", 0.2139, 0.3756, 0.733]], "relaxed_in": "r²SCAN", "starting_structure": "a calculated one from the Materials Project"}, "ground_state": {"method": "r²SCAN", "program": "dft", "energy_above_hull_meV_per_atom": 2, "magnetic_order": "none"}, "notes_on_the_results": {"notes": ["Those differ slightly, which adds to the error of any difference between the runs, and can by itself fail a check.", "The field's k-mesh was a little too coarse. So HSE06's response is corrected by two thirds of the change that r²SCAN shows from that mesh to a converged one, since HSE06's electronic permittivity changed by about that share in our tests. Uncorrected, the mean electronic permittivity is 3.26.", "The structure's stability wasn't tested in HSE06. In r²SCAN a vibration at Γ is imaginary, at 26i cm⁻¹."]}, "run_times": {"this_property": ["HSE06 single point (24 atoms, 8 k-points): 17 s on 16 vCPUs (AMD EPYC).", "HSE06 DFPT permittivity and Born charges with their ground state (24 atoms, 8 k-points): 11 min on 16 vCPUs (AMD EPYC).", "r²SCAN DFPT permittivity and Born charges with their ground state (24 atoms, 8 k-points): 3.1 min on 4 vCPUs (AMD EPYC).", "r²SCAN DFPT permittivity and Born charges with their ground state (24 atoms, 24 k-points, further k-points of its own for the field's response): 2.4 min on 4 vCPUs (Intel Xeon Platinum 8124M).", "Together these used 3.3 vCPU-hours."]}}